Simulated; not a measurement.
{"formula": "Co3Pt", "space_group": "I4/mmm", "property": "plasma frequency and Fermi velocity", "method": {"name": "r²SCAN", "program": "The DFT code and BoltzTraP2 26.3.1", "known_error": "In our tests on 28 metals, its plasma frequencies missed the measured ones by 13% in the median and were mostly too high, most of all in the magnets Fe and FeSn, at 1.7 and 2.6 times the measured."}, "notes": ["BoltzTraP2 interpolated the bands from 380 irreducible k-points. The sums over the Fermi surface are at 300 K, without spin–orbit coupling. The plasma frequency is Drude's, unscreened. All electrons are taken to have one mean free path λ, which isn't calculated. Correlations that make electrons heavier are left out.", "These are the figures of the magnetic order that is given, and can change much with that order.", "The remaining notes are on the crystal's structure and ground state.", "r²SCAN puts the magnetic metals Cr, Fe and Co too low in energy beside many of their compounds, so one that has been made can seem unstable, most of all where that element is among its competing phases.", "r²SCAN can give a metal moments that are too large, or that the real one lacks, and can choose the wrong order."], "caution": "The crystal's structure or ground state is in some doubt; see the notes after the results.", "structure": {"cell": {"a": 3.66, "c": 7.257}, "sites": [["Co", "2a", 0, 0, 0], ["Co", "4d", 0, 0.5, 0.25], ["Pt", "2b", 0, 0, 0.5]], "relaxed_in": "r²SCAN", "starting_structure": "a calculated one from the Alexandria database"}, "values": {"plasma_frequency_eV": 6.37, "rms_fermi_velocity_1e5_m_per_s": 4.89, "resistivity_times_mean_free_path_1e-16_ohm_m2": 7.64, "lowest_plasma_frequency_eV": 6.29, "highest_plasma_frequency_eV": 6.51, "resistivity_times_mean_free_path_along_best_axis_1e-16_ohm_m2": 7.59, "resistivity_times_mean_free_path_along_worst_axis_1e-16_ohm_m2": 7.75, "spin_polarisation_of_current_percent": 47}, "ground_state": {"method": "r²SCAN", "program": "dft", "energy_above_hull_meV_per_atom": 51, "magnetic_order": "ferromagnetic"}, "notes_on_the_results": {"notes": ["The plasma frequency is 6.29 eV in the ab plane and 6.51 along c, with a root mean square of 6.37.", "The resistivity times λ is 7.59 × 10⁻¹⁶ Ω m² in the ab plane and 7.75 along c, with a harmonic mean of 7.64.", "The mean plasma frequency is 5.46 eV for the majority spin and 3.28 eV for the minority spin, which add in squares. In these sums the two spins have 0.12 and 0.67 states per eV and atom, with root-mean-square velocities of 10.7 and 2.73 × 10⁵ m/s. With one relaxation time, the current's spin polarisation is 47%, in favour of the majority spin.", "The remaining notes are on the crystal's structure and ground state.", "The crystal lies 51 meV per atom above another structure of this formula, one from the Materials Project in space group P6_3/mmc."]}, "run_times": {"this_property": ["r²SCAN single point with band energies, 3 runs (4 atoms, 4,500 k-points, spin-polarised): from 12 s (bands at 153 k-points) to 15 s (bands at 380 k-points) on 16 vCPUs (AMD EPYC), summing to 39 s.", "BoltzTraP2, band interpolation and Boltzmann transport, 2 runs (4 atoms, 11 bands): 19 s (153 irreducible k-points) and 20 s (380 irreducible k-points) on 4 vCPUs (AMD EPYC).", "Together these used 13 vCPU-minutes."]}}